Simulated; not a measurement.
{"material": "amorphous Ti₀.₆Si₀.₄O₁.₄₅N₀.₃₆ on GaN", "family": "amorphous insulators on GaN and silicon carbide", "design": {"channel": "GaN", "host": "Ti", "guest": "Si", "share": 0.4, "nitrogen": 0.2}, "what": "one periodic stack of amorphous Ti₀.₆Si₀.₄O₁.₄₅N₀.₃₆ and GaN(0001), with two interfaces", "formula": "Ga120Ti24H18N136O65Si16", "method": "Quenched from the melt with the learned potential PET-MAD, and partly relaxed in r²SCAN with the channel's inner planes held. The barriers use this stack's line-up, HSE06 edges for the channel, and dielectric-dependent PBE0 edges for the vibrating glass. The channel is two mirrored halves, whose backs are capped with hydrogen and face each other across a gap.", "check_against_measurements": {"summary": "Barriers for holes were compared with 18 photoemission values from three groups, mostly of simple oxides on GaN. A change of insulator within one group's values was 0.63 eV off, against 1.03 eV for predicting no change, but among the metal oxides alone it was hardly better than predicting no change. Barriers for electrons failed the same check (1.6 eV off, no better than no change), and oxynitrides, the interface's own dipole and the other properties are unchecked.", "properties": {"barrier for holes": {"bar": "missed, with an error in a change of 0.63 eV, where 0.5 was allowed and predicting no change gives 1.03", "least_change_taken_as_resolved": "0.65 eV"}}, "failed": {"barrier for electrons": "an error in a change of 1.63 eV, against a bar of 0.50 and 1.60 for predicting no change"}}, "known_limit": "Against 12 measured cases on GaN and SiC, ten of this method's conduction edges were within about 0.8 eV, as often high as low. MgO's was about 3 eV too low, and that of an oxide of Al and Ti 1.5 eV too high. So a change in the barrier for electrons between insulators was no better than predicting none.", "caveats": ["By our own rule, a cell is partly crystallised if its cations' strongest Bragg peak is over half a perfect crystal's. Glassy ones have 0.15 to 0.4 of it, and some lie between.", "The hybrid's gaps of these glasses can miss those of real films by about 2 eV either way. Silica's is 9.9 eV against a measured 8.9 (Afanas'ev and Stesmans, 2000), and MgO's barriers on GaN are 2.3 eV for holes and 0.1 for electrons, against a measured 1.2 and 2.8 (Supardan and colleagues, 2019)."], "against_photoemission": "This very pair wasn't compared. In the check's TiO₂ on GaN, the insulator's conduction edge over the channel's valence edge is 0.53 eV above one group's measured value, and the barrier for holes is 0.34 eV above one group's measured value. Nitrogen moves the valence edge, and this design may miss by another amount.", "quench_ps": 13.8, "partly_crystallised": false, "strongest_bragg_peak_of_the_cations": 0.409, "barriers_ev": {"electrons": 0.835, "holes": 0.732}, "r2scan_gap_at_one_k_point_ev": 1.825, "largest_force_left_ev_angstrom": 0.085, "structure_from_learned_potential": {"lattice_angstrom": [[9.567, 5.524, 0.0], [-9.567, 5.524, 0.0], [0.0, 0.0, 46.385]], "sites_fractional": [["Ga", 0.0001, 0.5058, 0.604], ["Ga", 0.1743, 0.846, 0.6078], ["Ga", 0.0025, 0.0086, 0.6083], ["Ga", 0.1713, 0.3412, 0.6046], ["Ga", 0.3327, 0.671, 0.6006], ["Ga", 0.3391, 0.1781, 0.6053], ["Ga", 0.5041, 0.5064, 0.6017], ["Ga", 0.6631, 0.831, 0.607], ["Ga", 0.5016, 0.0024, 0.6049], ["Ga", 0.6684, 0.3366, 0.6045], ["Ga", 0.834, 0.6691, 0.6053], ["Ga", 0.8354, 0.1716, 0.6044], ["N", 0.1658, 0.6761, 0.5912], ["N", 0.3388, 0.0096, 0.5911], ["N", 0.1681, 0.1718, 0.5913], ["N", 0.3355, 0.5033, 0.59], ["N", 0.5042, 0.8379, 0.5904], ["N", 0.5038, 0.3389, 0.5895], ["N", 0.6719, 0.6735, 0.5907], ["N", 0.8315, 0.9987, 0.5929], ["N", 0.6682, 0.1691, 0.5915], ["N", 0.833, 0.5046, 0.5899], ["N", 0.0023, 0.8397, 0.594], ["N", 0.0035, 0.34, 0.5906], ["Ga", 0.1654, 0.6684, 0.549], ["Ga", 0.3339, 0.0011, 0.5493], ["Ga", 0.1668, 0.1668, 0.5494], ["Ga", 0.333, 0.4992, 0.5481], ["Ga", 0.5021, 0.8349, 0.5486], ["Ga", 0.5002, 0.333, 0.5483], ["Ga", 0.6682, 0.6684, 0.5487], ["Ga", 0.8333, 0.9991, 0.5501], ["Ga", 0.6667, 0.1669, 0.5492], ["Ga", 0.8328, 0.5005, 0.5486], ["Ga", 0.0009, 0.8347, 0.5504], ["Ga", 0.0006, 0.3343, 0.5489], ["N", 0.0, 0.5, 0.5351], ["N", 0.1667, 0.8333, 0.5351], ["N", 0.0, 0.0, 0.5351], ["N", 0.1667, 0.3333, 0.5351], ["N", 0.3333, 0.6667, 0.5351], ["N", 0.3333, 0.1667, 0.5351], ["N", 0.5, 0.5, 0.5351], ["N", 0.6667, 0.8333, 0.5351], ["N", 0.5, 0.0, 0.5351], ["N", 0.6667, 0.3333, 0.5351], ["N", 0.8333, 0.6667, 0.5351], ["N", 0.8333, 0.1667, 0.5351], ["Ga", 0.0, 0.5, 0.4929], ["Ga", 0.1667, 0.8333, 0.4929], ["Ga", 0.0, 0.0, 0.4929], ["Ga", 0.1667, 0.3333, 0.4929], ["Ga", 0.3333, 0.6667, 0.4929], ["Ga", 0.3333, 0.1667, 0.4929], ["Ga", 0.5, 0.5, 0.4929], ["Ga", 0.6667, 0.8333, 0.4929], ["Ga", 0.5, 0.0, 0.4929], ["Ga", 0.6667, 0.3333, 0.4929], ["Ga", 0.8333, 0.6667, 0.4929], ["Ga", 0.8333, 0.1667, 0.4929], ["N", 0.1667, 0.6667, 0.4791], ["N", 0.3333, 1.0, 0.4791], ["N", 0.1667, 0.1667, 0.4791], ["N", 0.3333, 0.5, 0.4791], ["N", 0.5, 0.8333, 0.4791], ["N", 0.5, 0.3333, 0.4791], ["N", 0.6667, 0.6667, 0.4791], ["N", 0.8333, 1.0, 0.4791], ["N", 0.6667, 0.1667, 0.4791], ["N", 0.8333, 0.5, 0.4791], ["N", 0.0, 0.8333, 0.4791], ["N", 1.0, 0.3333, 0.4791], ["Ga", 0.1667, 0.6667, 0.4369], ["Ga", 0.3333, 1.0, 0.4369], ["Ga", 0.1667, 0.1667, 0.4369], ["Ga", 0.3333, 0.5, 0.4369], ["Ga", 0.5, 0.8333, 0.4369], ["Ga", 0.5, 0.3333, 0.4369], ["Ga", 0.6667, 0.6667, 0.4369], ["Ga", 0.8333, 1.0, 0.4369], ["Ga", 0.6667, 0.1667, 0.4369], ["Ga", 0.8333, 0.5, 0.4369], ["Ga", 0.0, 0.8333, 0.4369], ["Ga", 1.0, 0.3333, 0.4369], ["N", 0.0, 0.5, 0.4231], ["N", 0.1667, 0.8333, 0.4231], ["N", 0.0, 0.0, 0.4231], ["N", 0.1667, 0.3333, 0.4231], ["N", 0.3333, 0.6667, 0.4231], ["N", 0.3333, 0.1667, 0.4231], ["N", 0.5, 0.5, 0.4231], ["N", 0.6667, 0.8333, 0.4231], ["N", 0.5, 0.0, 0.4231], ["N", 0.6667, 0.3333, 0.4231], ["N", 0.8333, 0.6667, 0.4231], ["N", 0.8333, 0.1667, 0.4231], ["Ga", 0.0, 0.5, 0.3809], ["Ga", 0.1667, 0.8333, 0.3809], ["Ga", 0.0, 0.0, 0.3809], ["Ga", 0.1667, 0.3333, 0.3809], ["Ga", 0.3333, 0.6667, 0.3809], ["Ga", 0.3333, 0.1667, 0.3809], ["Ga", 0.5, 0.5, 0.3809], ["Ga", 0.6667, 0.8333, 0.3809], ["Ga", 0.5, 0.0, 0.3809], ["Ga", 0.6667, 0.3333, 0.3809], ["Ga", 0.8333, 0.6667, 0.3809], ["Ga", 0.8333, 0.1667, 0.3809], ["N", 0.1667, 0.6667, 0.3671], ["N", 0.3333, 1.0, 0.3671], ["N", 0.1667, 0.1667, 0.3671], ["N", 0.3333, 0.5, 0.3671], ["N", 0.5, 0.8333, 0.3671], ["N", 0.5, 0.3333, 0.3671], ["N", 0.6667, 0.6667, 0.3671], ["N", 0.8333, 1.0, 0.3671], ["N", 0.6667, 0.1667, 0.3671], ["N", 0.8333, 0.5, 0.3671], ["N", 0.0, 0.8333, 0.3671], ["N", 1.0, 0.3333, 0.3671], ["H", 0.3333, 1.0, 0.3451], ["H", 0.1667, 0.1667, 0.3451], ["H", 0.3333, 0.5, 0.3451], ["H", 0.5, 0.8333, 0.3451], ["H", 0.6667, 0.6667, 0.3451], ["H", 0.6667, 0.1667, 0.3451], ["H", 0.8333, 0.5, 0.3451], ["H", 0.0, 0.8333, 0.3451], ["H", 1.0, 0.3333, 0.3451], ["Ga", 0.9954, 0.4967, 0.0025], ["Ga", 0.1673, 0.8315, 0.0005], ["Ga", 0.9947, 0.9949, 0.0018], ["Ga", 0.1604, 0.326, 0.9993], ["Ga", 0.3226, 0.6561, 0.0014], ["Ga", 0.3365, 0.1633, 0.0009], ["Ga", 0.4915, 0.493, 0.9971], ["Ga", 0.6642, 0.8289, 0.0001], ["Ga", 0.4965, 0.9859, 0.998], ["Ga", 0.6634, 0.3322, 0.0018], ["Ga", 0.8277, 0.662, 1.0], ["Ga", 0.8292, 0.162, 0.0018], ["N", 0.1614, 0.6649, 0.015], ["N", 0.3346, 0.9952, 0.0135], ["N", 0.1666, 0.1612, 0.0134], ["N", 0.3273, 0.4911, 0.0137], ["N", 0.4933, 0.8213, 0.0143], ["N", 0.4968, 0.3325, 0.0144], ["N", 0.6593, 0.6586, 0.0127], ["N", 0.829, 0.9944, 0.0155], ["N", 0.6593, 0.1602, 0.0126], ["N", 0.8298, 0.498, 0.0152], ["N", 0.9982, 0.8291, 0.0132], ["N", 0.9977, 0.3314, 0.0145], ["Ga", 0.1665, 0.6669, 0.0566], ["Ga", 0.3342, 0.9994, 0.0558], ["Ga", 0.1672, 0.1665, 0.0558], ["Ga", 0.3332, 0.4986, 0.0557], ["Ga", 0.4994, 0.832, 0.056], ["Ga", 0.4995, 0.3341, 0.0561], ["Ga", 0.665, 0.6651, 0.0552], ["Ga", 0.8325, 0.9989, 0.0567], ["Ga", 0.6651, 0.1653, 0.0555], ["Ga", 0.833, 0.5002, 0.0566], ["Ga", 0.9999, 0.8326, 0.0559], ["Ga", 0.0005, 0.3333, 0.0563], ["N", 0.0, 0.5, 0.0698], ["N", 0.1667, 0.8333, 0.0698], ["N", 0.0, 0.0, 0.0698], ["N", 0.1667, 0.3333, 0.0698], ["N", 0.3333, 0.6667, 0.0698], ["N", 0.3333, 0.1667, 0.0698], ["N", 0.5, 0.5, 0.0698], ["N", 0.6667, 0.8333, 0.0698], ["N", 0.5, 0.0, 0.0698], ["N", 0.6667, 0.3333, 0.0698], ["N", 0.8333, 0.6667, 0.0698], ["N", 0.8333, 0.1667, 0.0698], ["Ga", 0.0, 0.5, 0.112], ["Ga", 0.1667, 0.8333, 0.112], ["Ga", 0.0, 0.0, 0.112], ["Ga", 0.1667, 0.3333, 0.112], ["Ga", 0.3333, 0.6667, 0.112], ["Ga", 0.3333, 0.1667, 0.112], ["Ga", 0.5, 0.5, 0.112], ["Ga", 0.6667, 0.8333, 0.112], ["Ga", 0.5, 0.0, 0.112], ["Ga", 0.6667, 0.3333, 0.112], ["Ga", 0.8333, 0.6667, 0.112], ["Ga", 0.8333, 0.1667, 0.112], ["N", 0.1667, 0.6667, 0.1258], ["N", 0.3333, 1.0, 0.1258], ["N", 0.1667, 0.1667, 0.1258], ["N", 0.3333, 0.5, 0.1258], ["N", 0.5, 0.8333, 0.1258], ["N", 0.5, 0.3333, 0.1258], ["N", 0.6667, 0.6667, 0.1258], ["N", 0.8333, 1.0, 0.1258], ["N", 0.6667, 0.1667, 0.1258], ["N", 0.8333, 0.5, 0.1258], ["N", 0.0, 0.8333, 0.1258], ["N", 1.0, 0.3333, 0.1258], ["Ga", 0.1667, 0.6667, 0.168], ["Ga", 0.3333, 1.0, 0.168], ["Ga", 0.1667, 0.1667, 0.168], ["Ga", 0.3333, 0.5, 0.168], ["Ga", 0.5, 0.8333, 0.168], ["Ga", 0.5, 0.3333, 0.168], ["Ga", 0.6667, 0.6667, 0.168], ["Ga", 0.8333, 1.0, 0.168], ["Ga", 0.6667, 0.1667, 0.168], ["Ga", 0.8333, 0.5, 0.168], ["Ga", 0.0, 0.8333, 0.168], ["Ga", 1.0, 0.3333, 0.168], ["N", 0.0, 0.5, 0.1818], ["N", 0.1667, 0.8333, 0.1818], ["N", 0.0, 0.0, 0.1818], ["N", 0.1667, 0.3333, 0.1818], ["N", 0.3333, 0.6667, 0.1818], ["N", 0.3333, 0.1667, 0.1818], ["N", 0.5, 0.5, 0.1818], ["N", 0.6667, 0.8333, 0.1818], ["N", 0.5, 0.0, 0.1818], ["N", 0.6667, 0.3333, 0.1818], ["N", 0.8333, 0.6667, 0.1818], ["N", 0.8333, 0.1667, 0.1818], ["Ga", 0.0, 0.5, 0.224], ["Ga", 0.1667, 0.8333, 0.224], ["Ga", 0.0, 0.0, 0.224], ["Ga", 0.1667, 0.3333, 0.224], ["Ga", 0.3333, 0.6667, 0.224], ["Ga", 0.3333, 0.1667, 0.224], ["Ga", 0.5, 0.5, 0.224], ["Ga", 0.6667, 0.8333, 0.224], ["Ga", 0.5, 0.0, 0.224], ["Ga", 0.6667, 0.3333, 0.224], ["Ga", 0.8333, 0.6667, 0.224], ["Ga", 0.8333, 0.1667, 0.224], ["N", 0.1667, 0.6667, 0.2378], ["N", 0.3333, 1.0, 0.2378], ["N", 0.1667, 0.1667, 0.2378], ["N", 0.3333, 0.5, 0.2378], ["N", 0.5, 0.8333, 0.2378], ["N", 0.5, 0.3333, 0.2378], ["N", 0.6667, 0.6667, 0.2378], ["N", 0.8333, 1.0, 0.2378], ["N", 0.6667, 0.1667, 0.2378], ["N", 0.8333, 0.5, 0.2378], ["N", 0.0, 0.8333, 0.2378], ["N", 1.0, 0.3333, 0.2378], ["H", 0.3333, 1.0, 0.2598], ["H", 0.1667, 0.1667, 0.2598], ["H", 0.3333, 0.5, 0.2598], ["H", 0.5, 0.8333, 0.2598], ["H", 0.6667, 0.6667, 0.2598], ["H", 0.6667, 0.1667, 0.2598], ["H", 0.8333, 0.5, 0.2598], ["H", 0.0, 0.8333, 0.2598], ["H", 1.0, 0.3333, 0.2598], ["O", 0.9754, 0.5204, 0.9626], ["Si", 0.5573, 0.8532, 0.9414], ["O", 0.1126, 0.9623, 0.8045], ["O", 0.6227, 0.7749, 0.6471], ["N", 0.5622, 0.4482, 0.6894], ["O", 0.5652, 0.6141, 0.813], ["O", 0.5386, 0.8417, 0.8092], ["O", 0.4846, 0.9259, 0.9602], ["O", 0.8191, 0.3714, 0.8053], ["O", 0.9477, 0.1238, 0.916], ["O", 0.826, 0.5884, 0.8185], ["N", 0.4414, 0.4543, 0.956], ["Ti", 0.8251, 0.5122, 0.9388], ["Ti", 0.9584, 0.7838, 0.8138], ["Ti", 0.2949, 0.011, 0.9325], ["N", 0.9718, 0.8832, 0.8492], ["O", 0.8443, 0.8247, 0.9047], ["O", 0.1761, 0.5834, 0.911], ["Si", 0.0034, 0.2016, 0.6563], ["Si", 0.0764, 0.0432, 0.8313], ["O", 0.5693, 0.6795, 0.7535], ["Ti", 0.6967, 0.4496, 0.7148], ["N", 0.0374, 0.0668, 0.649], ["Ti", 0.4442, 0.1293, 0.7253], ["O", 0.6162, 0.9391, 0.911], ["O", 0.8781, 0.4175, 0.9114], ["Ti", 0.4034, 0.5962, 0.7279], ["Ti", 0.9334, 0.9961, 0.7761], ["Si", 0.8264, 0.4972, 0.6563], ["N", 0.7566, 0.9405, 0.7635], ["Ti", 0.9979, 0.0576, 0.7081], ["O", 0.1614, 0.5443, 0.7956], ["Si", 0.3034, 0.8102, 0.7237], ["O", 0.3258, 0.561, 0.6884], ["O", 0.3878, 0.163, 0.9618], ["O", 0.7519, 0.4058, 0.8605], ["O", 0.9614, 0.4726, 0.7529], ["O", 0.6711, 0.38, 0.9631], ["O", 0.8137, 0.9677, 0.7028], ["Ti", 0.4409, 0.7354, 0.6678], ["O", 0.828, 0.8149, 0.7975], ["N", 0.288, 0.4045, 0.7317], ["N", 0.3577, 0.8245, 0.6893], ["N", 0.385, 0.9749, 0.9071], ["Si", 0.3628, 0.9438, 0.6654], ["O", 0.3772, 0.2334, 0.9086], ["O", 0.3814, 0.0714, 0.688], ["O", 0.2305, 0.1945, 0.7005], ["N", 0.0276, 0.2407, 0.693], ["O", 0.8482, 0.5004, 0.6914], ["Si", 0.7335, 0.3412, 0.8924], ["Si", 0.4532, 0.8084, 0.8395], ["O", 0.8508, 0.157, 0.9635], ["Si", 0.5346, 0.0072, 0.8917], ["O", 0.9894, 0.6829, 0.9221], ["O", 0.5688, 0.7165, 0.7], ["Si", 0.8522, 0.4693, 0.8336], ["Ti", 0.1265, 0.6154, 0.763], ["O", 0.8342, 0.6749, 0.9598], ["O", 0.3269, 0.6645, 0.6395], ["O", 0.1515, 0.345, 0.6454], ["Ti", 0.2188, 0.3635, 0.6895], ["Ti", 0.2031, 0.0652, 0.6632], ["O", 0.204, 0.4845, 0.8496], ["Si", 0.5197, 0.3634, 0.6559], ["O", 0.9653, 0.5126, 0.6423], ["Ti", 0.6315, 0.7704, 0.7891], ["N", 0.9296, 0.8749, 0.7422], ["Si", 0.5475, 0.6031, 0.8478], ["Si", 0.2458, 0.2381, 0.7361], ["O", 0.3547, 0.1962, 0.7487], ["Ti", 0.9571, 0.8385, 0.9325], ["Ti", 0.3134, 0.2987, 0.8784], ["O", 0.1268, 0.2838, 0.9599], ["O", 0.7947, 0.9689, 0.866], ["Ti", 0.9773, 0.782, 0.7169], ["O", 0.6233, 0.2624, 0.724], ["O", 0.7848, 0.6918, 0.704], ["O", 0.4534, 0.6927, 0.9292], ["O", 0.0179, 0.5518, 0.8431], ["N", 0.3624, 0.2259, 0.6459], ["O", 0.4728, 0.6924, 0.8572], ["N", 0.2163, 0.9143, 0.6469], ["Ti", 0.7367, 0.8257, 0.7302], ["O", 0.6563, 0.413, 0.9118], ["O", 0.135, 0.761, 0.7291], ["Ti", 0.8508, 0.507, 0.7776], ["O", 0.1215, 0.9657, 0.9185], ["O", 0.9544, 0.2767, 0.8719], ["O", 0.0829, 0.1395, 0.7469], ["O", 0.8116, 0.6412, 0.6476], ["O", 0.3997, 0.9618, 0.7399], ["O", 0.5074, 0.9456, 0.859], ["Ti", 0.4947, 0.334, 0.9398], ["Ti", 0.3203, 0.5164, 0.9359], ["N", 0.2411, 0.3883, 0.9019], ["O", 0.2858, 0.7437, 0.8337], ["O", 0.6713, 0.8421, 0.961], ["O", 0.5232, 0.507, 0.6419], ["O", 0.9916, 0.0982, 0.8112], ["N", 0.3058, 0.6797, 0.7427], ["O", 0.1926, 0.1618, 0.8525], ["O", 0.98, 0.0004, 0.9614], ["O", 0.4916, 0.9687, 0.6447], ["O", 0.1929, 0.8343, 0.9596], ["Si", 0.9787, 0.1459, 0.9499], ["O", 0.2442, 0.5904, 0.9644], ["Ti", 0.1272, 0.6554, 0.9407], ["Ti", 0.1163, 0.4324, 0.8841], ["Ti", 0.6545, 0.6461, 0.6721], ["O", 0.4612, 0.4443, 0.8603], ["O", 0.0677, 0.9343, 0.6948], ["O", 0.8613, 0.1815, 0.6434], ["Ti", 0.8273, 0.1177, 0.8885], ["Si", 0.828, 0.8417, 0.8697], ["N", 0.6762, 0.1702, 0.8911], ["Si", 0.1681, 0.5809, 0.8292], ["N", 0.6672, 0.3594, 0.6452], ["O", 0.7029, 0.687, 0.8617], ["O", 0.7337, 0.5193, 0.7522], ["O", 0.0216, 0.6844, 0.7833]]}, "structure_after_r2scan": {"lattice_angstrom": [[9.567, 5.524, 0.0], [-9.567, 5.524, 0.0], [0.0, 0.0, 46.385]], "sites_fractional": [["Ga", 0.9994, 0.5046, 0.604], ["Ga", 0.1733, 0.8453, 0.6077], ["Ga", 0.0022, 0.0075, 0.6077], ["Ga", 0.1702, 0.3398, 0.6046], ["Ga", 0.3321, 0.6699, 0.6008], ["Ga", 0.3389, 0.1778, 0.6054], ["Ga", 0.5034, 0.5053, 0.6021], ["Ga", 0.662, 0.8297, 0.6071], ["Ga", 0.5006, 0.0017, 0.6048], ["Ga", 0.6676, 0.3357, 0.6044], ["Ga", 0.8332, 0.6676, 0.6053], ["Ga", 0.8347, 0.1702, 0.6043], ["N", 0.1653, 0.675, 0.5912], ["N", 0.3379, 0.0088, 0.591], ["N", 0.1681, 0.1714, 0.5911], ["N", 0.335, 0.5023, 0.5901], ["N", 0.5035, 0.837, 0.5905], ["N", 0.5033, 0.3385, 0.5895], ["N", 0.6709, 0.6721, 0.5908], ["N", 0.8308, 0.9976, 0.5927], ["N", 0.6677, 0.1684, 0.5915], ["N", 0.8324, 0.5037, 0.5898], ["N", 0.0014, 0.8383, 0.5938], ["N", 0.003, 0.3391, 0.5907], ["Ga", 0.1654, 0.6683, 0.549], ["Ga", 0.3339, 0.0012, 0.5493], ["Ga", 0.1669, 0.167, 0.5494], ["Ga", 0.3329, 0.4991, 0.5482], ["Ga", 0.502, 0.8349, 0.5487], ["Ga", 0.5001, 0.333, 0.5484], ["Ga", 0.6681, 0.6682, 0.5488], ["Ga", 0.8331, 0.9988, 0.55], ["Ga", 0.6666, 0.1668, 0.5492], ["Ga", 0.8328, 0.5005, 0.5486], ["Ga", 0.0007, 0.8344, 0.5503], ["Ga", 0.0006, 0.3343, 0.5489], ["N", 0.0, 0.5, 0.5351], ["N", 0.1667, 0.8333, 0.5351], ["N", 0.0, 0.0, 0.5351], ["N", 0.1667, 0.3333, 0.5351], ["N", 0.3333, 0.6667, 0.5351], ["N", 0.3333, 0.1667, 0.5351], ["N", 0.5, 0.5, 0.5351], ["N", 0.6667, 0.8333, 0.5351], ["N", 0.5, 0.0, 0.5351], ["N", 0.6667, 0.3333, 0.5351], ["N", 0.8333, 0.6667, 0.5351], ["N", 0.8333, 0.1667, 0.5351], ["Ga", 0.0, 0.5, 0.4929], ["Ga", 0.1667, 0.8333, 0.4929], ["Ga", 0.0, 0.0, 0.4929], ["Ga", 0.1667, 0.3333, 0.4929], ["Ga", 0.3333, 0.6667, 0.4929], ["Ga", 0.3333, 0.1667, 0.4929], ["Ga", 0.5, 0.5, 0.4929], ["Ga", 0.6667, 0.8333, 0.4929], ["Ga", 0.5, 0.0, 0.4929], ["Ga", 0.6667, 0.3333, 0.4929], ["Ga", 0.8333, 0.6667, 0.4929], ["Ga", 0.8333, 0.1667, 0.4929], ["N", 0.1667, 0.6667, 0.4791], ["N", 0.3333, 1.0, 0.4791], ["N", 0.1667, 0.1667, 0.4791], ["N", 0.3333, 0.5, 0.4791], ["N", 0.5, 0.8333, 0.4791], ["N", 0.5, 0.3333, 0.4791], ["N", 0.6667, 0.6667, 0.4791], ["N", 0.8333, 1.0, 0.4791], ["N", 0.6667, 0.1667, 0.4791], ["N", 0.8333, 0.5, 0.4791], ["N", 0.0, 0.8333, 0.4791], ["N", 1.0, 0.3333, 0.4791], ["Ga", 0.1667, 0.6667, 0.4369], ["Ga", 0.3333, 1.0, 0.4369], ["Ga", 0.1667, 0.1667, 0.4369], ["Ga", 0.3333, 0.5, 0.4369], ["Ga", 0.5, 0.8333, 0.4369], ["Ga", 0.5, 0.3333, 0.4369], ["Ga", 0.6667, 0.6667, 0.4369], ["Ga", 0.8333, 1.0, 0.4369], ["Ga", 0.6667, 0.1667, 0.4369], ["Ga", 0.8333, 0.5, 0.4369], ["Ga", 0.0, 0.8333, 0.4369], ["Ga", 1.0, 0.3333, 0.4369], ["N", 0.0, 0.5, 0.4231], ["N", 0.1667, 0.8333, 0.4231], ["N", 0.0, 0.0, 0.4231], ["N", 0.1667, 0.3333, 0.4231], ["N", 0.3333, 0.6667, 0.4231], ["N", 0.3333, 0.1667, 0.4231], ["N", 0.5, 0.5, 0.4231], ["N", 0.6667, 0.8333, 0.4231], ["N", 0.5, 0.0, 0.4231], ["N", 0.6667, 0.3333, 0.4231], ["N", 0.8333, 0.6667, 0.4231], ["N", 0.8333, 0.1667, 0.4231], ["Ga", 0.0, 0.5, 0.3809], ["Ga", 0.1667, 0.8333, 0.3809], ["Ga", 0.0, 0.0, 0.3809], ["Ga", 0.1667, 0.3333, 0.3809], ["Ga", 0.3333, 0.6667, 0.3809], ["Ga", 0.3333, 0.1667, 0.3809], ["Ga", 0.5, 0.5, 0.3809], ["Ga", 0.6667, 0.8333, 0.3809], ["Ga", 0.5, 0.0, 0.3809], ["Ga", 0.6667, 0.3333, 0.3809], ["Ga", 0.8333, 0.6667, 0.3809], ["Ga", 0.8333, 0.1667, 0.3809], ["N", 0.1667, 0.6667, 0.3671], ["N", 0.3333, 1.0, 0.3671], ["N", 0.1667, 0.1667, 0.3671], ["N", 0.3333, 0.5, 0.3671], ["N", 0.5, 0.8333, 0.3671], ["N", 0.5, 0.3333, 0.3671], ["N", 0.6667, 0.6667, 0.3671], ["N", 0.8333, 1.0, 0.3671], ["N", 0.6667, 0.1667, 0.3671], ["N", 0.8333, 0.5, 0.3671], ["N", 0.0, 0.8333, 0.3671], ["N", 1.0, 0.3333, 0.3671], ["H", 0.3333, 1.0, 0.3451], ["H", 0.1667, 0.1667, 0.3451], ["H", 0.3333, 0.5, 0.3451], ["H", 0.5, 0.8333, 0.3451], ["H", 0.6667, 0.6667, 0.3451], ["H", 0.6667, 0.1667, 0.3451], ["H", 0.8333, 0.5, 0.3451], ["H", 0.0, 0.8333, 0.3451], ["H", 1.0, 0.3333, 0.3451], ["Ga", 0.9979, 0.4982, 0.0021], ["Ga", 0.1693, 0.8331, 0.9999], ["Ga", 0.9972, 0.9962, 0.0014], ["Ga", 0.1629, 0.3274, 0.9992], ["Ga", 0.3255, 0.6581, 0.0011], ["Ga", 0.3387, 0.1637, 0.0007], ["Ga", 0.4938, 0.4943, 0.9972], ["Ga", 0.6665, 0.8299, 0.0], ["Ga", 0.4986, 0.9862, 0.9978], ["Ga", 0.6657, 0.3332, 0.0015], ["Ga", 0.8307, 0.6638, 0.9997], ["Ga", 0.832, 0.1627, 0.0013], ["N", 0.1638, 0.6663, 0.0147], ["N", 0.337, 0.9959, 0.0134], ["N", 0.1689, 0.1625, 0.0133], ["N", 0.3292, 0.4926, 0.0135], ["N", 0.4961, 0.8225, 0.0144], ["N", 0.499, 0.3332, 0.0143], ["N", 0.6622, 0.6598, 0.0127], ["N", 0.8316, 0.9954, 0.0152], ["N", 0.662, 0.161, 0.0123], ["N", 0.8322, 0.4993, 0.0149], ["N", 0.0006, 0.8308, 0.0132], ["N", 0.9998, 0.3326, 0.0143], ["Ga", 0.1666, 0.6672, 0.0564], ["Ga", 0.3343, 0.9994, 0.0556], ["Ga", 0.1674, 0.1666, 0.0557], ["Ga", 0.3333, 0.4988, 0.0556], ["Ga", 0.4997, 0.8321, 0.056], ["Ga", 0.4997, 0.3343, 0.056], ["Ga", 0.6654, 0.6653, 0.0552], ["Ga", 0.8328, 0.999, 0.0565], ["Ga", 0.6654, 0.1653, 0.0554], ["Ga", 0.8332, 0.5004, 0.0565], ["Ga", 0.0002, 0.8328, 0.0557], ["Ga", 0.0006, 0.3335, 0.0561], ["N", 0.0, 0.5, 0.0698], ["N", 0.1667, 0.8333, 0.0698], ["N", 0.0, 0.0, 0.0698], ["N", 0.1667, 0.3333, 0.0698], ["N", 0.3333, 0.6667, 0.0698], ["N", 0.3333, 0.1667, 0.0698], ["N", 0.5, 0.5, 0.0698], ["N", 0.6667, 0.8333, 0.0698], ["N", 0.5, 0.0, 0.0698], ["N", 0.6667, 0.3333, 0.0698], ["N", 0.8333, 0.6667, 0.0698], ["N", 0.8333, 0.1667, 0.0698], ["Ga", 0.0, 0.5, 0.112], ["Ga", 0.1667, 0.8333, 0.112], ["Ga", 0.0, 0.0, 0.112], ["Ga", 0.1667, 0.3333, 0.112], ["Ga", 0.3333, 0.6667, 0.112], ["Ga", 0.3333, 0.1667, 0.112], ["Ga", 0.5, 0.5, 0.112], ["Ga", 0.6667, 0.8333, 0.112], ["Ga", 0.5, 0.0, 0.112], ["Ga", 0.6667, 0.3333, 0.112], ["Ga", 0.8333, 0.6667, 0.112], ["Ga", 0.8333, 0.1667, 0.112], ["N", 0.1667, 0.6667, 0.1258], ["N", 0.3333, 1.0, 0.1258], ["N", 0.1667, 0.1667, 0.1258], ["N", 0.3333, 0.5, 0.1258], ["N", 0.5, 0.8333, 0.1258], ["N", 0.5, 0.3333, 0.1258], ["N", 0.6667, 0.6667, 0.1258], ["N", 0.8333, 1.0, 0.1258], ["N", 0.6667, 0.1667, 0.1258], ["N", 0.8333, 0.5, 0.1258], ["N", 0.0, 0.8333, 0.1258], ["N", 1.0, 0.3333, 0.1258], ["Ga", 0.1667, 0.6667, 0.168], ["Ga", 0.3333, 1.0, 0.168], ["Ga", 0.1667, 0.1667, 0.168], ["Ga", 0.3333, 0.5, 0.168], ["Ga", 0.5, 0.8333, 0.168], ["Ga", 0.5, 0.3333, 0.168], ["Ga", 0.6667, 0.6667, 0.168], ["Ga", 0.8333, 1.0, 0.168], ["Ga", 0.6667, 0.1667, 0.168], ["Ga", 0.8333, 0.5, 0.168], ["Ga", 0.0, 0.8333, 0.168], ["Ga", 1.0, 0.3333, 0.168], ["N", 0.0, 0.5, 0.1818], ["N", 0.1667, 0.8333, 0.1818], ["N", 0.0, 0.0, 0.1818], ["N", 0.1667, 0.3333, 0.1818], ["N", 0.3333, 0.6667, 0.1818], ["N", 0.3333, 0.1667, 0.1818], ["N", 0.5, 0.5, 0.1818], ["N", 0.6667, 0.8333, 0.1818], ["N", 0.5, 0.0, 0.1818], ["N", 0.6667, 0.3333, 0.1818], ["N", 0.8333, 0.6667, 0.1818], ["N", 0.8333, 0.1667, 0.1818], ["Ga", 0.0, 0.5, 0.224], ["Ga", 0.1667, 0.8333, 0.224], ["Ga", 0.0, 0.0, 0.224], ["Ga", 0.1667, 0.3333, 0.224], ["Ga", 0.3333, 0.6667, 0.224], ["Ga", 0.3333, 0.1667, 0.224], ["Ga", 0.5, 0.5, 0.224], ["Ga", 0.6667, 0.8333, 0.224], ["Ga", 0.5, 0.0, 0.224], ["Ga", 0.6667, 0.3333, 0.224], ["Ga", 0.8333, 0.6667, 0.224], ["Ga", 0.8333, 0.1667, 0.224], ["N", 0.1667, 0.6667, 0.2378], ["N", 0.3333, 1.0, 0.2378], ["N", 0.1667, 0.1667, 0.2378], ["N", 0.3333, 0.5, 0.2378], ["N", 0.5, 0.8333, 0.2378], ["N", 0.5, 0.3333, 0.2378], ["N", 0.6667, 0.6667, 0.2378], ["N", 0.8333, 1.0, 0.2378], ["N", 0.6667, 0.1667, 0.2378], ["N", 0.8333, 0.5, 0.2378], ["N", 0.0, 0.8333, 0.2378], ["N", 1.0, 0.3333, 0.2378], ["H", 0.3333, 1.0, 0.2598], ["H", 0.1667, 0.1667, 0.2598], ["H", 0.3333, 0.5, 0.2598], ["H", 0.5, 0.8333, 0.2598], ["H", 0.6667, 0.6667, 0.2598], ["H", 0.6667, 0.1667, 0.2598], ["H", 0.8333, 0.5, 0.2598], ["H", 0.0, 0.8333, 0.2598], ["H", 1.0, 0.3333, 0.2598], ["O", 0.9827, 0.5236, 0.9623], ["Si", 0.5605, 0.8514, 0.9413], ["O", 0.1186, 0.9596, 0.8058], ["O", 0.6224, 0.7732, 0.6471], ["N", 0.5623, 0.4468, 0.6897], ["O", 0.5673, 0.611, 0.8133], ["O", 0.5406, 0.8396, 0.8096], ["O", 0.4875, 0.9234, 0.9603], ["O", 0.8242, 0.3735, 0.8055], ["O", 0.9586, 0.1309, 0.9155], ["O", 0.8271, 0.5885, 0.8185], ["N", 0.4473, 0.4566, 0.9559], ["Ti", 0.8311, 0.5152, 0.9383], ["Ti", 0.9605, 0.7845, 0.8147], ["Ti", 0.2997, 0.0191, 0.9307], ["N", 0.9762, 0.8871, 0.8498], ["O", 0.8496, 0.8255, 0.9054], ["O", 0.1755, 0.5759, 0.9109], ["Si", 0.0017, 0.1971, 0.6563], ["Si", 0.0834, 0.0443, 0.8318], ["O", 0.5699, 0.6768, 0.7537], ["Ti", 0.696, 0.4433, 0.715], ["N", 0.037, 0.0632, 0.6483], ["Ti", 0.4431, 0.1239, 0.7255], ["O", 0.6215, 0.9405, 0.9114], ["O", 0.8802, 0.4163, 0.9119], ["Ti", 0.4059, 0.5939, 0.7281], ["Ti", 0.9314, 0.9943, 0.7768], ["Si", 0.8248, 0.4949, 0.6562], ["N", 0.7557, 0.9399, 0.7635], ["Ti", 0.9963, 0.056, 0.7091], ["O", 0.1666, 0.5502, 0.796], ["Si", 0.3044, 0.8074, 0.7234], ["O", 0.3252, 0.5574, 0.6885], ["O", 0.3913, 0.1649, 0.9618], ["O", 0.7579, 0.4066, 0.8608], ["O", 0.9643, 0.4742, 0.7528], ["O", 0.6739, 0.3795, 0.9628], ["O", 0.8129, 0.9645, 0.7029], ["Ti", 0.4397, 0.7299, 0.6681], ["O", 0.8286, 0.8157, 0.7983], ["N", 0.2888, 0.4011, 0.7311], ["N", 0.3568, 0.8207, 0.6889], ["N", 0.3838, 0.9659, 0.907], ["Si", 0.3606, 0.9402, 0.6654], ["O", 0.3873, 0.2284, 0.9086], ["O", 0.3768, 0.0655, 0.6884], ["O", 0.2277, 0.1901, 0.7008], ["N", 0.0269, 0.2356, 0.6926], ["O", 0.8467, 0.4981, 0.6913], ["Si", 0.7365, 0.3418, 0.8927], ["Si", 0.458, 0.8083, 0.8403], ["O", 0.8559, 0.1564, 0.963], ["Si", 0.5374, 0.0058, 0.8923], ["O", 0.9945, 0.6818, 0.9212], ["O", 0.5676, 0.7138, 0.7002], ["Si", 0.8565, 0.4716, 0.8337], ["Ti", 0.1289, 0.6165, 0.7633], ["O", 0.8427, 0.6774, 0.9598], ["O", 0.3265, 0.6635, 0.6395], ["O", 0.1496, 0.3406, 0.6454], ["Ti", 0.2183, 0.3613, 0.6894], ["Ti", 0.1989, 0.0605, 0.6636], ["O", 0.2057, 0.484, 0.8495], ["Si", 0.5172, 0.3608, 0.6562], ["O", 0.9629, 0.5088, 0.6421], ["Ti", 0.6323, 0.7677, 0.7896], ["N", 0.9276, 0.8704, 0.7435], ["Si", 0.5534, 0.6037, 0.8481], ["Si", 0.2453, 0.2348, 0.7364], ["O", 0.3537, 0.1914, 0.7486], ["Ti", 0.9675, 0.8401, 0.9324], ["Ti", 0.3243, 0.2971, 0.8788], ["O", 0.1329, 0.2901, 0.9596], ["O", 0.7995, 0.9715, 0.8669], ["Ti", 0.9755, 0.779, 0.718], ["O", 0.6224, 0.2573, 0.7232], ["O", 0.7868, 0.6946, 0.7034], ["O", 0.4564, 0.6922, 0.9284], ["O", 0.0223, 0.5584, 0.8427], ["N", 0.3591, 0.2233, 0.6462], ["O", 0.4766, 0.6908, 0.8576], ["N", 0.2134, 0.9113, 0.647], ["Ti", 0.7354, 0.823, 0.7301], ["O", 0.6617, 0.4178, 0.9117], ["O", 0.1375, 0.7622, 0.729], ["Ti", 0.8533, 0.5081, 0.7777], ["O", 0.1262, 0.9664, 0.9161], ["O", 0.9556, 0.2793, 0.8717], ["O", 0.0826, 0.1375, 0.7473], ["O", 0.8106, 0.6387, 0.6472], ["O", 0.4046, 0.9578, 0.7396], ["O", 0.5162, 0.9472, 0.8594], ["Ti", 0.5016, 0.3359, 0.9404], ["Ti", 0.325, 0.5155, 0.9359], ["N", 0.2514, 0.3874, 0.9016], ["O", 0.291, 0.7459, 0.835], ["O", 0.6739, 0.8391, 0.9609], ["O", 0.52, 0.5041, 0.6422], ["O", 0.9981, 0.0982, 0.8115], ["N", 0.3055, 0.6756, 0.742], ["O", 0.2032, 0.1647, 0.8523], ["O", 0.9908, 0.0053, 0.9608], ["O", 0.4899, 0.9713, 0.6444], ["O", 0.1899, 0.8388, 0.959], ["Si", 0.9863, 0.1493, 0.9495], ["O", 0.2516, 0.5971, 0.9639], ["Ti", 0.1352, 0.6586, 0.9405], ["Ti", 0.1229, 0.4286, 0.8843], ["Ti", 0.6546, 0.6442, 0.6722], ["O", 0.4701, 0.4442, 0.8607], ["O", 0.062, 0.9318, 0.6955], ["O", 0.8602, 0.1773, 0.6431], ["Ti", 0.8309, 0.1209, 0.889], ["Si", 0.8334, 0.8447, 0.8706], ["N", 0.6768, 0.1707, 0.8919], ["Si", 0.1723, 0.5843, 0.8298], ["N", 0.665, 0.3583, 0.645], ["O", 0.7093, 0.6904, 0.8618], ["O", 0.7391, 0.5219, 0.7515], ["O", 0.0212, 0.6858, 0.7827]]}, "definitions": "The barrier for holes is the channel's valence edge less the insulator's, and that for electrons is the insulator's conduction edge less the channel's. By our own rule, the glass's valence edge passes over one filled level for every 20 anions, which in oxides usually puts it 0.2 to 0.7 eV under the highest, and with nitrogen can put it further. Its conduction edge passes over up to as many empty levels that are spread over fewer than ten atoms.", "run_times": ["r²SCAN and HSE06 on the channel's crystal (4 atoms): 11 s on 16 vCPUs (Intel Xeon).", "melt, quench and vibrations of the glass with PET-MAD, 6 runs (113 atoms): 1,363 to 2,914 s each on 4 vCPUs (AMD EPYC, Intel Xeon).", "r²SCAN relaxation of the glass in the DFT code, 6 runs (113 atoms): 298 to 844 s each on 16 vCPUs (Intel Xeon).", "levels of the glass in the DFT code, once with HSE06 and twice with dielectric-dependent PBE0, 6 runs (113 atoms): 553 to 2,884 s each on 16 vCPUs (AMD EPYC, Intel Xeon).", "melt and quench of the insulator on the channel with PET-MAD, 10 runs (289 atoms): 1,116 to 4,372 s each on 16 vCPUs (AMD EPYC).", "r²SCAN relaxation of the stack in the DFT code, 10 runs (379 atoms): 285 to 872 s each on 16 vCPUs (AMD EPYC, Intel Xeon)."]}